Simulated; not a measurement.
{"formula": "Ti4Ni2O", "space_group": "Fd-3m", "property": "the elastic constants, and the bulk, shear and Young's moduli", "method": {"name": "small strains, starting from the crystal as relaxed in r²SCAN+rVV10", "program": "our DFT code", "run_in": "r²SCAN+rVV10", "as_run": ["Our DFT code strained the relaxed crystal, in r²SCAN+rVV10."], "in_general": "The cell is strained slightly along each independent direction, its atoms are relaxed, and the elastic constants are read from the stresses, in the ground state's own method and magnetic order. The moduli are Hill's means for a dense polycrystal at 0 K. They say how a perfect crystal gives at first, and nothing of when it yields or breaks. Our DFT code, VASP or ABINIT gives the forces and stresses, and our own scripts fit the constants to them. Outside our DFT code they also relax the atoms, and they correct VASP's stress for its cutoff."}, "notes": ["Our DFT code strained the relaxed crystal, in r²SCAN+rVV10."], "values": {"bulk_modulus_in_GPa": 177, "shear_modulus_in_GPa": 103, "Young's_modulus_in_GPa": 258}, "structure": {"origin_choice": 2, "cell": {"a": 11.246}, "sites": [["Ti", "16c", 0, 0, 0], ["Ti", "48f", 0.4419, 0.125, 0.125], ["Ni", "32e", 0.2076, 0.2076, 0.2076], ["O", "16d", 0.5, 0.5, 0.5]], "relaxed_in": "r²SCAN+rVV10", "starting_structure": "a measured one from the Crystallography Open Database"}, "notes_on_the_results": {"notes": ["Elastic constants in GPa (atoms relaxed under strains of about 2%): C₁₁ = 310, C₁₂ = 110, C₄₄ = 104.", "A polycrystal, by Hill's mean: bulk modulus 177 GPa, shear modulus 103 GPa, Young's modulus 258 GPa, Poisson's ratio 0.26."]}, "run_times": {"this_calculation": ["Our DFT code, r²SCAN+rVV10 relaxation in a fixed cell for the elastic constants, with its SCF unconverged (28 atoms, 9×9×9 k-mesh, spin-polarised): 13 min on 16 vCPUs (AMD EPYC).", "Our DFT code, r²SCAN+rVV10 relaxation in a fixed cell for the elastic constants, 3 runs (28 atoms, 9×9×9 k-mesh, spin-polarised): from 2.0 min (3 steps) to 22 min (4 steps) on 16 vCPUs, summing to 42 min.", "Together these used 15 vCPU-hours."]}}